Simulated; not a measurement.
{"formula": "Cs2UBr6", "space_group": "Fm-3m", "property": "band gap", "method": {"name": "HSE06, without phonons or spin–orbit coupling", "program": "dft", "known_error": "We have no test on such magnets, and in our tests on four magnetic dioxides of actinides HSE06 missed the measured gap by 0.3 eV on average."}, "notes": ["The least direct gap is taken within one spin.", "Spin–orbit coupling, which is left out, splits a partly filled f shell, and may change this gap markedly.", "The remaining notes are on the crystal's structure and ground state.", "The ground state's moments on uranium are the spins alone, without the orbital moments that spin–orbit coupling brings. The real moments on uranium, and their order, may be quite different, or they may vanish.", "r²SCAN+U can choose the wrong magnetic order, or give one to a crystal that really has none.", "With a U, an order of the f orbitals can distort a crystal far more than it really does."], "caution": "The crystal's structure or ground state is in some doubt; see the notes after the results.", "values": {"band_gap_eV": 3.01, "gap_type": "indirect", "least_direct_gap_eV": 3.1, "least_direct_gap_at": "L", "band_gap_with_spin_orbit_eV": null, "sizes_of_the_largest_moments_within_atomic_spheres_μB": {"U": 1.94}}, "structure": {"cell": {"a": 11.227}, "sites": [["Cs", "8c", 0.25, 0.25, 0.25], ["U", "4a", 0, 0, 0], ["Br", "24e", 0.2482, 0, 0]], "relaxed_in": "r²SCAN+U (U = 1 eV on uranium)", "starting_structure": "a calculated one from the Materials Project"}, "ground_state": {"method": "r²SCAN+U", "program": "dft", "energy_above_hull_meV_per_atom": 0, "band_gap_eV": 1.7, "band_gap_with_spin_orbit_eV": 1.57, "magnetic_order": "ferromagnetic", "kind_of_order_is_decided_in_this_method": false}, "notes_on_the_results": {"notes": ["Both edges belong to the majority spin.", "HSE06 with spin–orbit coupling isn't set up here for magnets. The change that the coupling makes in r²SCAN+U would leave a gap of 2.87 eV, but what it does to this partly filled shell there needn't hold in HSE06.", "The remaining notes are on the crystal's structure and ground state.", "The crystal's relaxation began in space group I4/mmm with 9 atoms in the primitive cell, and ended within 0.03 Å of the higher symmetry of space group Fm-3m.", "The magnetic order is undecided, since the lowest states are too close to rank with confidence. The spins lie 7.9 Å or more apart and hardly couple, so they would be paramagnetic at all but the lowest temperatures.", "The gap depends on the order: in r²SCAN+U and on the same k-points, another state, with opposed spins and no net moment, has a gap that is 0.09 eV wider.", "An order of the f orbitals strains the crystal by up to 0.4% and shifts atoms by up to 0.01 Å, which is averaged out in the structure that is given."]}, "run_times": {"this_property": ["HSE06 single point with band energies, 2 runs (9 atoms, 3×3×3 k-mesh, bands at 7 k-points, spin-polarised): 4.1 to 10 min each on 16 vCPUs (AMD EPYC).", "PBEsol+U single point, 2 runs (9 atoms, 2×2×2 k-mesh, spin-polarised): 9 to 13 s each on 4 vCPUs (AMD EPYC).", "PBEsol+U search for the lowest filling of the orbitals (9 atoms, 2×2×2 k-mesh, spin-polarised, light settings): 89 s on 4 vCPUs (AMD EPYC).", "Together these used 4.0 vCPU-hours."]}}